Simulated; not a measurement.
{"formula": "NaCu2AcF8", "space_group": "I422", "property": "relaxed structure and formation energy", "method": {"name": "r²SCAN+U (U = 3 eV on Cu)", "program": "dft", "known_error": "On oxides, oxysalts and halides of mono- and divalent Cu in our tests, each left out of the fit of its elements' energies, it missed measured formation enthalpies by 0.02 eV per atom on average."}, "notes": ["A learned potential took the relaxation's first steps, and DFT finished it. No distortion of lower symmetry was looked for, except any that an order of spins or orbitals brings, so the crystal may be unstable against one.", "The values with spin–orbit coupling rest on a further run, with no atom moved and the spins started along c. All the others leave it out.", "The hull is built from a list of measured and predicted phases of these elements, in the same method. Most of those were relaxed by a learned potential and then loosely by DFT, which in a few left the potential's cell as it was.", "The energies of the metals with a U, and of O₂, F₂ and Cl₂, each have a shift that is fitted to measured formation enthalpies.", "The formation energy is relative to bcc Na, Cu's fitted energy, fcc Ac and F₂'s fitted energy.", "Our list of phases has no other structure of this formula, so none was compared.", "Actinium has no stable isotope, so this crystal is radioactive.", "Its gap is called direct or indirect in the zone of the magnetic cell, which is twice as large as the crystal's primitive cell and folds its bands.", "In our tests on five chlorides and bromides, the gap in r²SCAN with a U was up to 1.5 eV too narrow. We have tested no fluoride, whose gap may be several eV too narrow.", "r²SCAN+U can choose the wrong magnetic order, or give one to a crystal that really has none."], "caution": "Some of these results are doubtful; see the notes after them.", "structure": {"cell": {"a": 5.581, "c": 10.714}, "sites": [["Na", "2a", 0, 0, 0], ["Cu", "4d", 0, 0.5, 0.25], ["Ac", "2b", 0, 0, 0.5], ["F", "16k", 0.1687, 0.3238, 0.8729]], "relaxed_in": "r²SCAN+U (U = 3 eV on Cu)", "before_relaxation": {"source": "a guess, made by putting other elements into another crystal's structure, and relaxing or resizing it with learned potentials", "space_group": "I422", "cell": {"a": 5.569, "c": 10.619}, "sites": [["Na", "2a", 0, 0, 0], ["Cu", "4d", 0, 0.5, 0.25], ["Ac", "2b", 0, 0, 0.5], ["F", "16k", 0.1709, 0.3265, 0.8759]]}}, "values": {"formation_energy_eV_per_atom": -2.944, "energy_above_hull_meV_per_atom": 35, "band_gap_eV": 3.67, "gap_is_direct": false, "least_direct_gap_eV": 3.74, "density_g_per_cm3": 5.27, "volume_Å3_per_atom": 13.9, "magnetic_order": "antiferromagnetic", "kind_of_order_is_decided_in_this_method": false, "net_moment_μB_per_formula_unit": 0.0, "formation_energy_with_spin_orbit_eV_per_atom": -2.943, "band_gap_with_spin_orbit_eV": 3.61, "dimensions_of_bonding": 3, "is_polar": false, "nearest_neighbours_Å": {"Cu–F": 1.89, "Na–F": 2.45, "Ac–F": 2.5}, "neighbours": {"Na": "8 F at 2.45 Å [NaF₈ square antiprism]", "Cu": "4 F at 1.89 Å [CuF₄ square]", "Ac": "8 F at 2.50 Å [AcF₈ square antiprism]", "F": "1 Cu at 1.89 Å, 1 Na at 2.45 Å and 1 Ac at 2.50 Å"}, "shortest_distances_of_other_pairs_Å": {"Na–Cu": 3.87, "Cu–Ac": 3.87, "Na–Ac": 3.95, "Cu–Cu": 3.95}, "lowest_mixture_of_other_formulas": [{"formula": "NaCuF3", "space_group": "P-1", "share_of_atoms": 0.417, "formation_energy_eV_per_atom": -2.349, "structure_is_from": "the Materials Project"}, {"formula": "AcF3", "space_group": "P6_3cm", "share_of_atoms": 0.333, "formation_energy_eV_per_atom": -4.593, "structure_is_by_analogy": true}, {"formula": "CuF2", "space_group": "P2_1/c", "share_of_atoms": 0.25, "formation_energy_eV_per_atom": -1.878, "structure_is_from": "the Materials Project"}], "energy_above_that_mixture_meV_per_atom": 35}, "notes_on_the_results": {"notes": ["The lowest orders that were compared lie within 1 meV per magnetic atom of each other, so in this method the crystal would order only below about 10 K, if at all, unless other pairs of spins couple more strongly.", "Through its 8 F, Na shares edges with 4 Ac, and corners with 8 Cu. Through its 4 F, Cu shares corners with 4 Na and 4 Ac. Through its 8 F, Ac shares edges with 4 Na, and corners with 8 Cu.", "The relaxed crystal is itself among the listed phases, one built by analogy with a form of NaSmCu₂F₈.", "The magnetic order is undecided, since the lowest states are too close to rank with confidence.", "The gap depends on the order: in r²SCAN+U and on the same k-points, another state, with a net moment of 2.0 μB per formula unit, has a gap that is 0.18 eV narrower.", "Occupations of the d shells' natural orbitals, out of 1 for each spin, with U = 3 eV on Cu: Cu, majority 1.00 × 2, 0.99 × 2, 0.98 and minority 1.00 × 2, 0.99, 0.98, 0.23.", "The electrons with a U may settle in several states, and this is the lowest that a search found in this cell."]}, "run_times": {"relaxation_and_ground_state": ["The learned potential PET-MAD, first guess at the structure, which DFT may not use (12 atoms): 22 s on 4 vCPUs (AMD EPYC).", "r²SCAN+U single point, 14 runs: from 17 s (12 atoms, 75 k-points, spin-polarised) to 1.9 min (12 atoms, 256 k-points, spin-polarised) on 4 vCPUs, summing to 11 min.", "r²SCAN+U single point, 2 runs (24 atoms, spin-polarised): 23 s (32 k-points, light settings) and 45 s (128 k-points) on 16 vCPUs (Intel Xeon).", "r²SCAN+U search for the lowest filling of the orbitals, 2 runs (spin-polarised, light settings): 28 s (12 atoms, 16 k-points) and 28 s (24 atoms, 8 k-points) on 4 vCPUs (Intel Xeon).", "r²SCAN+U relaxation (12 atoms, 75 k-points, spin-polarised, 6 steps): 2.9 min on 4 vCPUs (Intel Xeon).", "r²SCAN+U single point with band energies, 4 runs (24 atoms, spin-polarised): from 31 s (128 k-points, bands at 43 k-points) to 63 s (128 k-points, bands at 19 k-points) on 16 vCPUs, summing to 2.9 min.", "r²SCAN+U+SOC single point with band energies (24 atoms, 16 k-points, bands at 12 k-points): 2.7 min on 16 vCPUs (Intel Xeon).", "Together these used 2.8 vCPU-hours."]}}